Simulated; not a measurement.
{"formula": "ZnInAlO4", "space_group": "Cmcm", "property": "point defect", "of": {"defect": "Mg on Al's site"}, "method": {"name": "r²SCAN supercell at one k-point, searched from several starting structures in PBEsol, corrected for its size, and set against HSE06's band edges", "program": "VASP 6.6.1, with our DFT code for the band edges and the permittivity, and pydefect 0.10.1 for the correction", "known_error": "Twenty-four acceptors' levels were 0.26 eV from measured ones on average, and mostly too deep, and localised holes were up to 0.8 eV too deep; formation energies were 0.5 eV off for Schottky and Frenkel pairs, nearly all in halides, and a like calculation of neutral oxygen vacancies was 0.8 eV off."}, "notes": ["Charges from +1 to −1 were calculated, in a supercell of 84 atoms whose images lie 9.7 Å apart. There, at one mean-value k-point, away from Γ, VASP relaxed nine defect structures with PBEsol, and then, with r²SCAN, the best at each charge that the defect held. A relaxation stops, often at its first step in the second functional, once it is predicted to gain under 4 meV more in the first or 8 meV in the second, and that gain is counted. One that runs out of steps may have up to 50 meV left. The size correction (after Kumagai and Oba) uses a static permittivity of 8.0 to 18.5 by axis.", "Each charge's spin was chosen at a k-point that splits degenerate levels, and in PBEsol unless another came close there, so a higher one may be the true one. Only the nearest neighbours are listed, so longer bonds may be left out. HSE06 often makes so wide a gap too narrow, by a few tenths of an eV or, in the widest, by over 2 eV, so levels may lie further from one edge or both than is given, and one just inside the true gap may be missed. The edges' error also passes into the formation energies of charged states, and of those with a shallow or localised carrier.", "The remaining notes are on the crystal's structure and ground state.", "The gap of an oxide of Zn, Cd, In or tetravalent Sn in r²SCAN is often half the real one."], "caution": "Some of these results are doubtful; see the notes after them.", "values": {"host_band_gap_eV": 3.33, "stable_charges": [0, -1], "further_charges_may_be_stable": true, "transition_levels": [{"charges": "0/-1", "above_valence_band_eV": 1.39, "below_conduction_band_eV": 1.94, "kind": "hole localised at the defect"}], "formation_energy_with_fermi_level_at_valence_band_top_eV": {"0": 1.31, "-1": 2.71}, "formation_energy_with_fermi_level_in_mid_gap_eV": 1.04, "growth_for_these_energies": {"favours_the_defect": "most", "chemical_potentials_from_elements_at_0_K_eV": {"Mg": -4.85, "Al": -6.85}, "in_equilibrium_with": ["the phases into which the crystal would decompose, in its place", "O₂ gas at 1000 K and 1 bar", "solid ZnO from the Materials Project", "solid ZnAl₂O₄ from the Materials Project", "solid MgO from the Materials Project"]}, "unpaired_electrons": {"0": 1, "-1": 0}, "capture_of_a_carrier": {"charge_before": 0, "captures": "electron", "zero_phonon_line_eV": 1.94, "relaxation_energy_eV": 1.03, "mean_phonon_energy_meV": 51, "huang_rhys_factor": 20.0, "classical_barrier_to_nonradiative_capture_eV": 0.2, "emission_peak_if_radiative_eV": 0.92, "emission_width_at_300_K_eV": 0.62}}, "structure": {"cell": {"a": 5.771, "b": 8.797, "c": 6.348}, "sites": [["Zn", "4c", 0, 0.3353, 0.25], ["In", "4a", 0, 0, 0], ["Al", "4c", 0, 0.6494, 0.25], ["O", "8f", 0, 0.2409, 0.5213], ["O", "8g", 0.2355, 0.5143, 0.25]], "relaxed_in": "r²SCAN", "starting_structure": "a calculated one from the Alexandria database"}, "ground_state": {"method": "r²SCAN", "program": "our DFT code", "energy_above_hull_meV_per_atom": 92, "magnetic_order": "none"}, "notes_on_the_results": {"notes": ["Aligned by the mean electrostatic potential, HSE06's valence-band top lies 0.87 eV below r²SCAN's, and its conduction-band bottom 0.22 eV above r²SCAN's, whose gap is 2.24 eV with the supercell's settings. Unless it is said below, a deep level stays put while those edges move, so its depth changes by that edge's shift.", "At the level (0/−1) the hole is localised on a single O (one with 1 In, 1 Mg and 1 Zn neighbours). Its energy is taken from the orbital that it empties, in the distorted cell with that orbital filled, since r²SCAN would spread it out, and moves with the valence-band top from r²SCAN to HSE06.", "At a charge of −1, it has 4 O at 1.88 to 1.96 Å, where Al had 4 O at 1.74 to 1.81 Å. At a charge of +1, with two unpaired electrons and 53% of the atoms' spin on two O, it has 4 O at 1.93 Å, where Al had 4 O at 1.74 to 1.81 Å. At a charge of 0 the defect has the localised hole. 71% of its orbital is on one O, with 19% in all on two more O nearby. The first O's bond to Zn, of 1.86 Å, lengthens by 0.06 Å, its bond to Mg, of 1.88 Å, lengthens by 0.07 Å, and its bond to In, of 2.04 Å, lengthens by 0.13 Å. Farther out, two O at 2.92 Å move most, by 0.23 Å inwards.", "These energies put the crystal 92 meV per atom above its competing phases of other formulas, so it is taken as level with them, which narrows the chemical potentials' range or fixes them.", "At a charge of 0 the defect can capture an electron from the conduction-band bottom, which frees 1.94 eV. The atoms then move, by 2.5 amu^½ Å in mass-weighted distance, and give 1.03 eV to phonons, so the emission peaks at 0.92 eV. Of that relaxation, 0.34 eV is the correction for the cell's size, mostly for the ions' polarisation beyond it. The motion and its forces are only those within the cell. By the forces that set off that motion, the phonons' mean energy is 51 meV, and so the Huang–Rhys factor is 20. That makes the band 0.54 eV wide at half its height in the cold, and 0.62 eV at 300 K. The two states' parabolas cross 0.20 eV up, which is the classical barrier to capture without light. Any error in HSE06's gap passes into these energies. Stiff modes rule the phonons' mean energy, so the Huang–Rhys factor is a lower bound. In our tests in GaN, this method's emission peaks were 0.15 to 0.9 eV too low.", "At a charge of +1, but for the move of the valence-band top to HSE06's, holes are bound hardly more deeply than in the perfect crystal, if at all, and may lie on the host. So that charge isn't counted. By this method a hole also traps itself in the perfect crystal, by 0.55 eV, so no more than the rest of its depth binds it to the defect. Whether a charge more positive than 0 is stable isn't known, since that turns on an energy that this method can't give.", "These numbers aren't settled, and are only for information. With the Fermi level at the valence-band top, the formation energy came out at 0.81 eV at a charge of +1. Counted from the valence-band top, the runs put the level (+1/0) at 0.50 eV.", "O₂ is taken as no richer than at 1000 K and 1 bar, and all else is at 0 K. With the Fermi level less than 0.63 eV below the conduction-band bottom its energy is below zero, so it would form until it had pushed the Fermi level back. No growth is in equilibrium with so unstable a crystal. Its own atoms' chemical potentials are on average 0.09 eV higher than those that are used, and one element's may be many times that, which would shift the formation energies, but not the levels."]}, "run_times": {"this_property": ["Our DFT code, r²SCAN single point (14 atoms, 60 k-points): 17 s on 4 vCPUs (Intel Xeon).", "Our DFT code, HSE06 single point (14 atoms, 64 k-points): 25 s on 16 vCPUs (AMD EPYC).", "Our DFT code, r²SCAN single point with band energies (14 atoms, 180 k-points, bands at 4 k-points): 10 s on 4 vCPUs (Intel Xeon 6975P-C).", "Our DFT code, r²SCAN DFPT Γ-point phonons, permittivity and Born charges with their ground state (14 atoms, 90 k-points, further k-points of its own for the field's response): 3.3 min on 4 vCPUs (Intel Xeon Platinum 8375C).", "pydefect, finite-size charge corrections, 15 runs: 2 to 3 s each on 4 vCPUs (AMD EPYC), summing to 34 s.", "Its runs, timed or not, include those on the perfect crystal, and any on an element, but not those behind its hull of competing phases."]}}